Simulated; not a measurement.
{"formula": "K2SiP2", "space_group": "Ibam", "property": "band gap under pressure", "method": {"name": "r²SCAN+rVV10, from cells of slightly less and more volume with the shape and atoms relaxed, at 0 K", "program": "dft", "known_error": "In our tests of r²SCAN on nine mostly stiff crystals without moments, the gap's dE/d ln V was on average 1.0 eV from the measured one and its dE/dP 7 meV per GPa, though a soft crystal's error per GPa can be many times that."}, "notes": ["The remaining notes are on the crystal's structure and ground state.", "The gap in r²SCAN+rVV10 is typically 20 to 30% too narrow, by our tests."], "caution": "Some of these results are doubtful; see the notes after them.", "structure": {"cell": {"a": 6.805, "b": 12.898, "c": 6.071}, "sites": [["K", "8j", 0.1603, 0.3536, 0], ["Si", "4a", 0, 0, 0.25], ["P", "8j", 0.1666, 0.0968, 0]], "relaxed_in": "r²SCAN+rVV10", "starting_structure": "a calculated one from the Materials Project"}, "values": {"gap_slope_with_pressure_meV_per_GPa": 16.1, "gap_slope_with_log_volume_eV": -0.46, "least_direct_gap_slope_with_log_volume_eV": 0.21, "hydrostatic_bulk_modulus_GPa": 28.4}, "ground_state": {"method": "r²SCAN+rVV10", "program": "dft", "energy_above_hull_meV_per_atom": 0, "band_gap_eV": 1.49, "magnetic_order": "none"}, "notes_on_the_results": {"notes": ["With 2% less and more volume (steps of 0.02 in ln V), and the shape and atoms relaxed, the pressure changes by +0.60 and −0.53 GPa, which is a bulk modulus of 28.4 GPa. Each 1% of volume changes a by 0.44%, b by 0.35% and c by 0.21%.", "The r²SCAN+rVV10 gap changes by +9 meV when squeezed and by −9 meV when stretched, so dE/d ln V is −0.46 eV and dE/dP is 16.1 meV per GPa.", "The least direct gap changes by −4 meV when squeezed and by +4 meV when stretched, so its dE/d ln V is 0.21 eV and its dE/dP is −7.5 meV per GPa.", "A slope of under 1 eV in the volume is within the method's error, so even its sign is unsure."]}, "run_times": {"this_property": ["r²SCAN+rVV10 relaxation in a fixed cell, 6 runs (10 atoms, 147 k-points): from 8 s to 11 s (both of those: 3 steps) on 16 vCPUs (AMD EPYC), summing to 56 s.", "r²SCAN+rVV10 single point with band energies, 3 runs (10 atoms, 32 k-points, bands at 49 k-points): 12 to 15 s each on 4 vCPUs (AMD EPYC), summing to 42 s.", "Together these used 18 vCPU-minutes."]}}